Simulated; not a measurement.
{"step": "Ti(N(CH3)2)2(NH3)Cl2* → Ti(N(CH3)2)2Cl2* + NH3*", "face": "TiN(100)", "about": "Part of a network of reactions for the thermal atomic layer deposition of TiN on itself. The slab was cut from the crystal at rev-vdW-DF2's lattice (a = 4.230 Å), and is 6.4 Å thick, with its lowest 50% of atoms held and N and Ti outermost. In rev-vdW-DF2 it had the lowest surface energy of 6 endings with the film's own formula, of 6 low-index faces that aren't polar, each in its smallest cell. In rev-vdW-DF2's tests of this slab with Cl, CO and an adatom, a finer k-mesh than the energies' moved an energy of adsorption by up to 0.03 eV (1.4%), a wider cell (where the site was the same) by 0.010 eV (0.5%), and more held layers by 0.12 eV (6.2%), where the percentages are of those energies' mean size. Its low work function can bring the program's warning of density in the vacuum, but 7.5 Å more vacuum moved the energies of NH₃, NH₂ and Br by under 0.001 eV (0.1% of their binding). Vibrations are taken on a rigid slab, so by the reduced mass the stretch of a bond to one of its N, other than H's, can be a quarter or more too low.", "method": "Plane-wave PAW DFT in our DFT code. rev-vdW-DF2 made the structures and vibrations, from starts that learned potentials proposed, and r²SCAN+rVV10, optB88-vdW and RPBE are single points on those structures. optB88-vdW is close kin to rev-vdW-DF2, so their agreement shows little, and RPBE has no dispersion, so it binds large fragments too weakly. A star marks what is adsorbed. Each fragment is alone in its cell on a clean face, where a film that grows is crowded and rough. Energies are electronic, with no zero-point energy unless they say so. The slab is Ti60N60, with its lowest 60 atoms held, in a cell of 1.34 nm² by 25 Å, with a dipole correction. Its k-mesh is 2×2 shifted for structures and 2×2 shifted for energies, which are extrapolated from a Gaussian smearing of 0.2 eV. Each energy had a search for lower electronic states. rev-vdW-DF2's also tested for a magnet, and the other methods have spin only where it found one. Wavenumbers are with the slab held still, so by the reduced mass the stretch of a bond to one of its atoms is too low, by up to about half where that atom is much the lighter. Reactants and products are each at their lowest found, and apart, from runs that aren't among those timed here. For a metal complex that any cycle doses, a whole silane, H2, O2, O3 and N2O, that is only among the forms in which it lands from the gas. Atoms count as bonded within 1.22 times the sum of their covalent radii plus 0.1 Å, and hollows of different stacking aren't told apart.", "search": "The learned potential PET-MAD began 18 scans and 40 guesses with the bonds half made, and refined the lowest, which it also tried at 24 other places. Another learned potential climbed from 32 copies of the lowest tops. DFT tried 2 of the lowest paths, and a lower one may exist. Moves between sites and conformers are taken to be faster than the step. One calculator jumped between all these structures, which is the likely cause of any warning on its trajectory's energy.", "known_errors": ["Against 15 barriers of small molecules on Ru, Rh, Ir and NiAl, derived from measurements (three are those of functionals that match molecular beams, one of them RPBE), the mean absolute error was 0.41 eV (46% of the mean size) in rev-vdW-DF2, 0.50 (55%) in r²SCAN+rVV10, 0.35 (39%) in optB88-vdW and 0.16 (18%) in RPBE. On average rev-vdW-DF2 put the 7 from the gas 0.56 eV (77%) too low, the 5 splittings on the surface 0.29 eV (31%) too low and the 3 recombinations 0.28 eV (22%) too high. In rev-vdW-DF2, 29 differences between them of over 0.2 eV (0.87 on average) were 58% off, and 86% had the right sign. So rev-vdW-DF2 missed our pass mark (0.2 eV and 25%, with differences under 50% off and 85% right in sign). RPBE met it. Trends between faces are barely tested. No measured case had a halogen, a precursor or a large ligand, or was on Mo or a silicide.", "In all 26 whole reactions that were checked against tabulated enthalpies (of metal halides, carbonyls and RuO₄), all four methods put the way from the gaseous precursor to the film too far uphill, by a mean 1.6 to 1.9 eV a molecule (47% to 57% of the mean size). Their spread doesn't show this error, and how it's shared among the steps is unknown.", "A random 162 steps were searched again on PET-MAD alone, about three times as hard and from another seed. In rev-vdW-DF2 its top was over 0.1 eV lower (about 14% of a typical barrier) in 24, and that much higher in 11. Only 10 of the lower ones were converged saddles that lead to the products, and those were at most 0.5 eV lower.", "As a test of the program alone, VASP made r²SCAN+rVV10 single points on the same structures for 1099 steps of smaller fragments without spin. Its barriers differed from our DFT code's by a mean 0.004 eV (0.6% of their mean size), and by at most 0.03."], "outcome": "The top is a saddle that was converged on DFT's forces, with a negative curvature along its mode. DFT relaxations from its two sides gave the structures before and after it. Those could stop at 0.05 eV/Å, so either may be a shelf and no true minimum.", "top_above_the_reactants_eV": {"rev-vdW-DF2": 1.24, "r²SCAN+rVV10": 1.33, "optB88-vdW": 1.23, "RPBE": 0.98, "range": "0.35 eV, 29% of their mean size (0.10 eV without RPBE)"}, "reaction_energy_eV": {"rev-vdW-DF2": 0.05, "r²SCAN+rVV10": 0.07, "optB88-vdW": 0.06, "RPBE": 0.1, "range": "0.05 eV, of values near zero (0.02 eV without RPBE)", "signs": "agree"}, "rates": {"about": "By transition-state theory, at kT/h over the highest in free energy of the top and the two sides, with no tunnelling, diffusion or count of equivalent paths. Where two fragments meet, a constant is per site, and is to be multiplied by both coverages. The adsorbate's atoms vibrate harmonically on a rigid slab, with imaginary modes and those under 50 cm⁻¹ raised to that, which understates the entropy of what is loosely bound.", "°C": [200, 300, 400], "forward": {"rev-vdW-DF2_zero_point_change_to_the_top_eV": -0.05, "rev-vdW-DF2_prefactor_over_the_top_at_300_°C_per_s": "2.0e+13", "log10_rate_constant_per_s": {"rev-vdW-DF2": [0.5, 2.8, 4.4], "r²SCAN+rVV10": [-0.4, 2.1, 3.8], "optB88-vdW": [0.7, 2.9, 4.5], "RPBE": [3.3, 5.1, 6.4], "range": [3.7, 3.0, 2.6], "range_without_RPBE": [1.1, 0.8, 0.7]}}, "backward": {"rev-vdW-DF2_zero_point_change_to_the_top_eV": -0.05, "rev-vdW-DF2_prefactor_over_the_top_at_300_°C_per_s": "1.5e+13", "log10_rate_constant_per_s": {"rev-vdW-DF2": [0.9, 3.1, 4.7], "r²SCAN+rVV10": [0.3, 2.6, 4.2], "optB88-vdW": [1.2, 3.3, 4.8], "RPBE": [4.3, 5.9, 7.0], "range": [4.0, 3.3, 2.8], "range_without_RPBE": [0.9, 0.7, 0.6]}}}, "in_rev-vdW-DF2": {"apart": {"Ti(N(CH3)2)2(NH3)Cl2*": "Ti to 1 N and 4 Ti; N to 1 Ti (×2); Cl to 1 Ti (×2)", "Ti(N(CH3)2)2Cl2*": "Ti to 1 N and 4 Ti; N to 1 Ti (×2); Cl to 1 Ti (×2)", "NH3*": "N to 1 Ti"}, "along_the_path": {"before": {"eV_against_the_top_on_the_structures_mesh": -0.47, "parting_Ti1–N22_Å": 2.43, "bonded": "Ti to 1 N and 4 Ti; N to 1 Ti (×3); Cl to 1 Ti"}, "top": {"eV_against_the_top_on_the_structures_mesh": 0.0, "parting_Ti1–N22_Å": 3.85, "bonded": "Ti to 1 N and 4 Ti; N to 1 Ti (×2); Cl to 1 Ti"}, "after": {"eV_against_the_top_on_the_structures_mesh": -1.27, "parting_Ti1–N22_Å": 5.09, "bonded": "Ti to 1 N and 4 Ti; N to 1 Ti (×3); Cl to 1 Ti (×2)"}}, "at_the_top": {"bonds_to_the_slab_Å": {"Ti1–N(s)": [2.03], "Ti1–Ti(s)": [2.99, 2.99, 3.02, 3.24], "N6–Ti(s)": [2.17], "N15–Ti(s)": [2.17], "Cl20–Ti(s)": [2.52]}, "own_bonds_Å": {"Ti1–N6": 2.19, "C2–N6": 1.47, "N6–C7": 1.47, "Ti1–N15": 2.19, "C11–N15": 1.47, "N15–C16": 1.47, "Ti1–Cl20": 2.33, "Ti1–Cl21": 2.35}, "bader_charge_e": -0.7, "bader_charges_e": {"Ti1": 1.76, "C2": 0.3, "N6": -1.15, "C7": 0.32, "C11": 0.3, "N15": -1.15, "C16": 0.3, "Cl20": -0.63, "Cl21": -0.66, "N22": -1.06}, "work_function_eV": {"clean": 3.18, "with_it": 3.85}, "d_band_centre_of_the_bonded_atoms_when_clean_eV": 0.79, "largest_move_of_a_slab_atom_Å": 0.2, "wavenumbers_cm-1": "118i 63 69 81 85 115 121 131 167 169 174 179 187 189 198 212 229 243 253 263 265 287 289 304 326 334 337 357 377 431 447 497 501 904 911 1014 1015 1054 1056 1065 1088 1092 1107 1108 1195 1201 1364 1366 1390 1391 1411 1427 1430 1437 1439 1443 1446 1451 1598 1611 2775 2786 2814 2844 2908 2910 2921 2932 3014 3027 3044 3063 3275 3405 3455", "structure_Å": "Ti1 0.00 0.00 2.14; C2 -2.28 -2.07 2.85; H3 -2.21 -1.90 3.94; H4 -2.70 -3.09 2.71; H5 -2.98 -1.34 2.44; N6 -0.96 -1.97 2.21; C7 -0.15 -3.05 2.79; H8 -0.55 -4.05 2.48; H9 0.90 -2.99 2.46; H10 -0.17 -3.01 3.89; C11 2.56 1.74 2.76; H12 2.52 1.73 3.87; H13 3.15 2.64 2.47; H14 3.07 0.85 2.41; N15 1.20 1.83 2.20; C16 0.60 3.03 2.80; H17 0.53 2.92 3.90; H18 -0.41 3.21 2.41; H19 1.23 3.92 2.60; Cl20 -2.00 1.14 2.47; Cl21 0.77 -0.43 4.33; N22 3.51 -1.44 2.79; H23 2.80 -1.29 3.52; H24 3.65 -2.45 2.68; H25 4.40 -1.07 3.16; Ti(s) 1.19 1.75 0.03; Ti(s) 2.00 -1.22 -0.09; Ti(s) -1.78 1.02 -0.03; Ti(s) -1.00 -1.93 0.05; N(s) 0.10 -0.09 0.12"}}, "notes": ["Whatever has over nine atoms other than H is in a wider cell than the rest. Each energy is taken against its own cell's clean slab."], "run_times": ["a search for a fragment's poses with the learned potential PET-MAD (145 atoms): 1,313 s on 16 vCPUs (Intel Xeon).", "a search for a step's saddles with the learned potential PET-MAD (145 atoms): 2,779 s on 16 vCPUs (AMD EPYC).", "rev-vdW-DF2 search for a saddle and its ends in our DFT code, with the learned potential PET-MAD choosing the steps, 3 runs (145 atoms): 435 to 1,408 s each on 16 vCPUs (AMD EPYC, Intel Xeon).", "rev-vdW-DF2 relaxation of a slab in our DFT code (120 atoms): 53 s on 16 vCPUs (AMD EPYC).", "rev-vdW-DF2 single point on a slab in our DFT code, with a search for lower electronic states, 3 runs (120 to 145 atoms): 85 to 949 s each on 16 vCPUs (AMD EPYC, Intel Xeon).", "r²SCAN+rVV10 single point on a slab in our DFT code, with a search for lower electronic states, 2 runs (120 to 145 atoms): 253 to 297 s each on 16 vCPUs (AMD EPYC, Intel Xeon).", "optB88-vdW single point on a slab in our DFT code, with a search for lower electronic states, 2 runs (120 to 145 atoms): 63 to 73 s each on 16 vCPUs (AMD EPYC).", "RPBE single point on a slab in our DFT code, with a search for lower electronic states, 2 runs (120 to 145 atoms): 36 to 45 s each on 16 vCPUs (AMD EPYC, Intel Xeon).", "searches for saddles and their ends with a learned potential, and not DFT (145 atoms): 41 s on one shared H100.", "rev-vdW-DF2 force constants of an adsorbate by finite differences in our DFT code, 5 runs (145 atoms): 1,042 to 1,684 s each on 16 vCPUs (AMD EPYC, Intel Xeon)."]}